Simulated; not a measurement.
{"formula": "Sr2Bi2O5", "space_group": "Pnma", "property": "relaxed structure and ground state", "method": {"name": "BLYP", "program": "dft", "in_general": "The crystal is relaxed with density functional theory in a plane-wave PAW code, using BLYP, a GGA functional, with spin. DFT starts from a learned potential's guess (PET-MAD or PET-OMat) where that lies near the starting structure, and from the starting structure too where the guess goes far. A few collinear magnetic orders are tried wherever a moment survives, and the relaxation keeps the starting symmetry unless such an order lowers it. All this is at 0 K, for perfectly ordered crystals, without zero-point energy, spin–orbit coupling, a Hubbard U or long-range dispersion forces.", "caveats": ["Spin–orbit coupling, which is left out, may narrow this gap. In our tests on 266 insulators with bismuth, pooled over methods from PBE and r²SCAN to hybrids and G₀W₀, it took 0.45 eV off the gap in the median, and up to 1.7.", "It has also been described in Cmcm. This is the ordered structure in its subgroup Pnma."]}, "values": {"volume_Å3_per_atom": 20.99, "density_g_per_cm3": 5.92, "formation_energy_eV_per_atom": -2.06, "band_gap_eV": 2.37, "least_direct_gap_eV": 2.37, "magnetic_order": "none"}, "structure": {"cell": {"a": 15.362, "b": 6.274, "c": 7.838}, "sites": [["Sr", "4c", 0.0503, 0.25, 0.1238], ["Sr", "4c", 0.0634, 0.25, 0.6264], ["Bi", "4c", 0.3173, 0.25, 0.3726], ["Bi", "4c", 0.3243, 0.25, 0.8807], ["O", "4c", 0.2658, 0.25, 0.6288], ["O", "8d", 0.0824, 0.5088, 0.3682], ["O", "8d", 0.0887, 0.5093, 0.8814]], "relaxed_in": "BLYP", "starting_structure": "a calculated one from the Materials Project", "before_relaxation": {"space_group": "Pnma", "cell": {"a": 14.326, "b": 6.208, "c": 7.675}, "sites": [["Sr", "4c", 0.0527, 0.25, 0.123], ["Sr", "4c", 0.0654, 0.25, 0.6266], ["Bi", "4c", 0.3068, 0.25, 0.3675], ["Bi", "4c", 0.314, 0.25, 0.884], ["O", "4c", 0.2551, 0.25, 0.6278], ["O", "8d", 0.0874, 0.5091, 0.3671], ["O", "8d", 0.0938, 0.5101, 0.882]]}}, "notes_on_the_results": {"notes": ["Relaxed Sr₂Bi₂O₅: space group Pnma, 36 atoms in the primitive cell, 20.99 Å³ per atom, 5.92 g/cm³", "Neighbours: Sr1 has 6 O (2 at 2.56, 2 at 2.57 and 2 at 2.62 Å) [distorted SrO₆ trigonal prism]. Sr2 has 7 O (4 at 2.61, 2 at 2.70 and 1 at 3.11 Å). Bi1 and Bi2 have 3 O at 2.09 to 2.17 Å [BiO₃ trigonal pyramid]. O1 has 2 Bi at 2.16 and 2.17 Å (134° apart) and 1 Sr at 3.11 Å. O2 and O3 have 1 Bi at 2.09 Å and 3 Sr at 2.56 to 2.70 Å. The shortest Sr–Bi distance is 3.58 Å, Bi–Bi 3.82 Å and Sr–Sr 3.90 Å.", "Formation energy: −2.060 eV per atom, from fcc Sr (space group Fm-3m), rhombohedral Bi (space group R-3m) and O₂ molecules.", "Magnetism: no moments survive from a start with parallel spins.", "Band gap (BLYP): 2.37 eV, direct, at Γ. Spin–orbit coupling, which is left out, may narrow this gap. In our tests on 266 insulators with bismuth, pooled over methods from PBE and r²SCAN to hybrids and G₀W₀, it took 0.45 eV off the gap in the median, and up to 1.7."]}, "run_times": {"this_calculation": ["The learned potential PET-MAD, first guess at the structure, which DFT may not use (36 atoms): 17 s on 4 vCPUs (Intel Xeon).", "BLYP single point (36 atoms, 18 k-points, spin-polarised): 48 s on 4 vCPUs (Intel Xeon).", "BLYP relaxation, 3 runs (36 atoms): from 12 s (48 k-points, 2 steps) to 20 s (18 k-points, 6 steps) on 16 vCPUs (AMD EPYC), summing to 49 s.", "BLYP single point with band energies (36 atoms, 18 k-points, bands at 36 k-points): 18 s on 16 vCPUs (AMD EPYC).", "BLYP single point with band energies (36 atoms, 18 k-points, bands at 4 k-points): 17 s on 4 vCPUs (AMD EPYC).", "Together these used 23 vCPU-minutes."]}}